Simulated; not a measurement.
{"formula": "La2AlGe3", "space_group": "Imm2", "property": "electric field gradients and quadrupole couplings", "method": {"name": "r²SCAN", "program": "dft", "known_error": "In our tests on 74 crystals, 83 quadrupole couplings of various elements lay typically 10% from the measured ones, and within 25% four times in five, though small ones can be far off."}, "notes": ["The gradients are for atoms at rest. Vzz is the tensor's principal value of largest size. A coupling is the size of eQVzz/h, for the isotope's tabulated quadrupole moment Q (Stone, IAEA, INDC(NDS)-0833, 2021). A site's number counts its element's sites in the structure's order."], "caution": "Some of these results are doubtful; see the notes after them.", "values": {"sites": {"La1": {"Vzz_1e21_V_per_m2": 3.44, "asymmetry": 0.82, "isotope": "139La", "quadrupole_coupling_size_MHz": 17.1, "highest_NQR_line_MHz": 3.41}, "La2": {"Vzz_1e21_V_per_m2": -3.57, "asymmetry": 0.94, "isotope": "139La", "quadrupole_coupling_size_MHz": 17.8, "highest_NQR_line_MHz": 3.45}, "Al": {"Vzz_1e21_V_per_m2": -0.86, "asymmetry": 0.73, "Vzz_axis": "along b", "isotope": "27Al", "quadrupole_coupling_size_MHz": 3.05, "highest_NQR_line_MHz": 0.842}, "Ge1": {"Vzz_1e21_V_per_m2": 11.4, "asymmetry": 0.43, "isotope": "73Ge", "quadrupole_coupling_size_MHz": 53.9, "highest_NQR_line_MHz": 8.84}, "Ge2": {"Vzz_1e21_V_per_m2": -11.9, "asymmetry": 0.44, "isotope": "73Ge", "quadrupole_coupling_size_MHz": 56.3, "highest_NQR_line_MHz": 9.23}, "Ge3": {"Vzz_1e21_V_per_m2": -5.73, "asymmetry": 0.89, "isotope": "73Ge", "quadrupole_coupling_size_MHz": 27.2, "highest_NQR_line_MHz": 4.22}}}, "structure": {"cell": {"a": 4.358, "b": 4.547, "c": 14.499}, "sites": [["La", "2a", 0, 0, 0], ["La", "2b", 0, 0.5, 0.2437], ["Al", "2a", 0, 0, 0.4138], ["Ge", "2a", 0, 0, 0.5822], ["Ge", "2b", 0, 0.5, 0.6616], ["Ge", "2b", 0, 0.5, 0.831]], "relaxed_in": "r²SCAN", "starting_structure": "a calculated one from the Materials Project"}, "ground_state": {"method": "r²SCAN", "program": "dft", "energy_above_hull_meV_per_atom": 23, "magnetic_order": "none"}, "notes_on_the_results": {"notes": ["By Löwdin's projections, Al's p orbital along the axis of Vzz holds 0.87 electrons, and the two across it 0.68 each on average. These counts move charge from anions to cations, so they compare only between sites with like neighbours, and to about 0.03 electron. In our tests an imbalance of under 0.2 electron followed the gradient poorly.", "At La1, La2, Ge1, Ge2 and Ge3, a coarser mesh of k-points may change the gradient by up to a quarter, or by 0.04 × 10²¹ V/m² where it is small.", "Where the asymmetry is near 1, Vzz's sign and axis say little.", "The remaining notes are on the crystal's structure and ground state.", "Another structure of this formula, one built by analogy in space group Pnma, lies 17 meV per atom below the crystal."]}, "run_times": {"this_property": ["r²SCAN single point with electric field gradients, 2 runs (6 atoms): 13 s (1,536 k-points) and 27 s (3,087 k-points) on 16 vCPUs (AMD EPYC).", "r²SCAN single point (6 atoms, 720 k-points): 35 s on 4 vCPUs (AMD EPYC).", "Together these used 13 vCPU-minutes."]}}